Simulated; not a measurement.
{"formula": "CaLaRh4", "space_group": "F-43m", "property": "orbital make-up of the electronic states", "method": {"name": "r²SCAN, with Löwdin's projections of the states", "program": "our DFT code", "known_error": "In our tests on 61 crystals, our DFT code and VASP agreed within 0.05 eV on a centre and 1 point on a share nine times in ten, but another choice of orbitals often changes a share by 10 to 60% of itself, and typically moves a centre by 0.1 eV, or by 0.3 for an early metal's d and 0.7 for a metal's p."}, "notes": ["Our DFT code projects the states on free atoms' orbitals, made orthogonal by Löwdin's method, and our own script averages over energy, so counts and shares are approximate.", "A shell's centre is the mean energy of the middle 80% of its filled states, over all its element's atoms, and its marks are the means around their 10% and 90% points. Its count includes its share of the bonds, so a formally empty shell has one too.", "Energies are from the Fermi level, and states are counted down to −12 eV, or −17 for La 5d. A shell may have gaps between its marks, so its centre is a mean and needn't be a level. Weight in a distant band can pull a mark far out, and the centre too.", "Densities of states are of both spins, and are converged to about 5%, except beside narrow peaks and in dips. Those at the Fermi level are averaged over about 0.1 eV, so beside a steep edge they take in its tail.", "The rest of the states lies in shells that aren't named, such as most elements' outer s, or in no orbital, as between the atoms. Most metals' empty p shells aren't projected on, so their neighbours' counts and shares take in part of that weight.", "The empty d shell of Ca is projected on for the shares, and not for the counts.", "The d shells of Ca and La are wide enough to take in part of the neighbours' states, so their weight in the filled states and at the Fermi level can be too high.", "The f shell of La is empty in the free atom, so its count is mixed in from other states, and its weight in the filled states and at the Fermi level depends much on the projection."], "structure": {"cell": {"a": 7.592}, "sites": [["Ca", "4a", 0, 0, 0], ["La", "4c", 0.25, 0.25, 0.25], ["Rh", "16e", 0.6253, 0.6253, 0.6253]], "relaxed_in": "r²SCAN", "starting_structure": "a calculated one from the Alexandria database"}, "values": {"filled_shells": {"La 5d": {"electrons_per_atom": 2.3, "centre_eV": -2.38, "lower_mark_eV": -4.0, "upper_mark_eV": -0.8}, "La 4f": {"electrons_per_atom": 0.2, "centre_eV": -1.63, "lower_mark_eV": -3.4, "upper_mark_eV": -0.4}, "Rh 4d": {"electrons_per_atom": 8.3, "centre_eV": -2.17, "lower_mark_eV": -3.9, "upper_mark_eV": -0.5}}, "states_at_the_fermi_level_per_eV_per_atom": 0.72, "mean_states_per_eV_per_atom_in_ranges_from_the_fermi_level": {"−1.5 to 0 eV": 1.5, "−0.3 to 0 eV": 1.25, "0 to 0.3 eV": 0.54, "0 to 1.5 eV": 0.54}, "shares_at_the_fermi_level_percent": {"Rh 4d": 83, "La 5d": 6, "Ca 3d": 3, "La 4f": 1, "the rest": 7}, "states_at_the_fermi_level_per_eV_per_atom_of_its_element": {"Ca 3d": 0.11, "La 5d": 0.28, "La 4f": 0.045, "Rh 4d": 0.89}}, "ground_state": {"method": "r²SCAN", "program": "our DFT code", "energy_above_hull_meV_per_atom": 0, "magnetic_order": "none"}, "notes_on_the_results": {"notes": ["Within 1.5 eV of the Fermi level the density of states, per eV and atom and averaged over about 0.1 eV, is highest (2.85) at −0.70 eV. It stays above half of that from −1.03 to −0.53 eV. Within 1.5 eV of the Fermi level it is lowest (0.19) at the upper end of that range."]}, "run_times": {"this_property": ["Our DFT code, r²SCAN single point with density of states, 2 runs (6 atoms, 8×8×8 k-mesh, 15×15×15 k-mesh for the density of states): 32 to 34 s each on 4 vCPUs (AMD EPYC).", "Of these, the runs added for the analysis of the shells (methods run: r²SCAN) used 2.1 vCPU-minutes.", "Of these, the runs added for the analysis of the Fermi level (methods run: r²SCAN) used 2.3 vCPU-minutes.", "A calculation may also rest on runs that weren't added for it."]}}